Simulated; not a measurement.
{"formula": "AgMnO4", "space_group": "P2_1/c", "property": "point defect", "of": {"defect": "W on Mn's site"}, "method": {"name": "DD-RSH-CAM supercell at one k-point, with the atoms held where r²SCAN left them after a search in PBEsol, and corrected for its size", "program": "VASP 6.6.1, with our DFT code for the band gap and the permittivities, and pydefect 0.10.1 for the correction", "known_error": "Four deep acceptors' levels were 0.4 to 1.2 eV deeper than measured."}, "notes": ["Charges from +1 to −1 were calculated, in a supercell of 96 atoms whose images lie 11.1 Å apart. There, at one mean-value k-point, away from Γ, VASP relaxed eleven defect structures with PBEsol, and then, with r²SCAN, the best at each charge that the defect held. A relaxation stops, often at its first step in the second functional, once it is predicted to gain under 4 meV more in the first or 8 meV in the second, and that gain is counted. One that runs out of steps may have up to 50 meV left. The size correction (after Kumagai and Oba) uses a static permittivity of 9.5 to 12.7 by axis.", "The remaining notes are on the crystal's structure and ground state.", "r²SCAN puts Cu's and Ag's filled d levels too high, so such a compound's gap is typically 0.8 to 1.5 eV too narrow, and can close."], "caution": "Some of these results are doubtful; see the notes after them.", "values": {"stable_charges": null, "transition_levels": null}, "structure": {"cell": {"a": 5.568, "b": 8.269, "c": 8.687, "beta": 126.11}, "sites": [["Ag", "4e", 0.0986, 0.0395, 0.343], ["Mn", "4e", 0.3915, 0.6884, 0.6532], ["O", "4e", 0.1973, 0.646, 0.0892], ["O", "4e", 0.23, 0.5612, 0.4826], ["O", "4e", 0.2818, 0.2264, 0.788], ["O", "4e", 0.4212, 0.6152, 0.8369]], "relaxed_in": "r²SCAN", "starting_structure": "a measured one from the Crystallography Open Database"}, "ground_state": {"method": "r²SCAN", "program": "our DFT code", "energy_above_hull_meV_per_atom": 75, "magnetic_order": "none"}, "notes_on_the_results": {"notes": ["VASP then ran DD-RSH-CAM on two of the defect's structures and on the perfect cell, with the atoms held. Those are the states that were stable in r²SCAN or might become so, with any other spin that lay lowest in PBEsol but that neither of the two could hold, and the hybrid hasn't tested any other charge. The valence-band top is the perfect cell's highest level, moved by r²SCAN's step from its k-point to the true top, and the gap of 1.9 eV is DD-RSH-CAM's by our DFT code. DD-RSH-CAM's share of exact exchange falls from 100% at short range to 12% at long range, which is the inverse of the crystal's electronic permittivity, and is half way between at 0.4 Å. Where a band edge is made of d levels whose shell isn't full, DD-RSH-CAM's gap can be far too wide: by 1 to 3 eV in the monoxides from MnO to NiO (Liu et al., 2020, J. Phys.: Condens. Matter 32, 015502). In our tests it is 0.7 eV too wide in TiO₂, whose shell is empty, and in LiCoO₂, whose cobalt has no moment, it is 6.5 eV where HSE06 gives 4.2.", "Its levels in DD-RSH-CAM aren't settled, since not every run finished soundly.", "Counting from the valence-band top, the study from r²SCAN's energies, in HSE06's gap of 1.4 eV, has (0/−1) at 0.16 eV. That puts (0/−1) 1.28 eV below HSE06's conduction-band bottom.", "These further numbers aren't settled. DD-RSH-CAM has only a state at a charge of −1, and so no level.", "Another form of this crystal is 5 meV per atom lower, so this one may be unstable to a distortion that this supercell can't hold."]}, "run_times": {"this_property": ["Our DFT code, r²SCAN DFPT permittivity and Born charges with their ground state (24 atoms, 120 k-points, further k-points of its own for the field's response): 2.5 min on 16 vCPUs (Intel Xeon).", "Our DFT code, RPA@r²SCAN dielectric matrix at one q-point with its ground state (24 atoms, 2 k-points, 1,348 empty bands, 150 eV screening cutoff): 55 s on 16 vCPUs (Intel Xeon).", "Our DFT code, DD-RSH-CAM single point (24 atoms, 54 k-points): 4.6 min on 16 vCPUs (AMD EPYC).", "Our DFT code, DD-RSH-CAM's screened stand-in single point with band energies (24 atoms, 54 k-points, bands at 2 k-points): 7.9 min on 16 vCPUs (Intel Xeon).", "Our DFT code, r²SCAN single point (24 atoms, 36 k-points): 14 s on 4 vCPUs (Intel Xeon 6975P-C).", "Our DFT code, HSE06 single point with band energies (24 atoms, 54 k-points, bands at 2 k-points): 3.3 min on 16 vCPUs (AMD EPYC).", "Our DFT code, r²SCAN single point with band energies (24 atoms, 60 k-points, bands at 4 k-points): 20 s on 16 vCPUs (Intel Xeon).", "Our DFT code, r²SCAN DFPT Γ-point phonons, permittivity and Born charges with their ground state (24 atoms, 120 k-points, further k-points of its own for the field's response): 10 min on 16 vCPUs (Intel Xeon).", "pydefect, finite-size charge corrections, 11 runs: 2 to 4 s each on 4 vCPUs (AMD EPYC), summing to 33 s.", "Its runs, timed or not, include those on the perfect crystal, and the semilocal search for the defect's structures."]}}